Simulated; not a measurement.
{"formula": "BaNiRuO6", "space_group": "C2", "property": "effective masses", "method": {"name": "r²SCAN+U without spin–orbit coupling or phonons, as the bare bands' conductivity masses, averaged over each edge's carriers at 300 K", "program": "The DFT code and BoltzTraP2 26.3.1"}, "notes": ["A carrier's mass is the harmonic mean over directions.", "The distance to the next band is the least at one k-point, among the states within 0.1 eV of the edge.", "The moments are held in their order, which a real crystal may have lost at 300 K. Another order, even of nearly the same energy, can halve or double a heavy mass.", "These masses can depend strongly on the U, and with the same U two codes differed by a quarter in one of our tests. Real carriers in such a crystal may hop as small polarons, which are left out.", "The remaining notes are on the crystal's structure and ground state.", "r²SCAN+U can choose the wrong magnetic order, or give one to a crystal that really has none."], "caution": "Some of these results are doubtful; see the notes after them.", "values": {"electron_mass_mₑ": 3.8, "electron_masses_by_direction_mₑ": {"along a": 1.6, "along b": 9.1, "normal to the ab plane": 16}, "electron_density_of_states_mass_mₑ": 4.3, "effective_density_of_conduction_states_at_300_K_per_cm3": 2.3e+20, "distance_to_the_next_conduction_band_of_its_spin_eV": 0.25, "hole_mass_mₑ": 8.6, "hole_masses_by_direction_mₑ": {"at 4° from the normal to the bc plane": 4.0, "at 4° from c": 20, "along b": 21}, "hole_density_of_states_mass_mₑ": 9.6, "effective_density_of_valence_states_at_300_K_per_cm3": 7.5e+20, "distance_to_the_next_valence_band_of_its_spin_eV": 0.01}, "structure": {"cell": {"a": 5.057, "b": 9.005, "c": 5.593, "beta": 91.35}, "sites": [["Ba", "2a", 0, 0, 0], ["Ni", "2b", 0, 0.3343, 0.5], ["Ru", "2b", 0, 0.6676, 0.5], ["O", "4c", 0.099, 0.5127, 0.3059], ["O", "4c", 0.201, 0.8077, 0.3139], ["O", "4c", 0.2096, 0.207, 0.3013]], "relaxed_in": "r²SCAN+U (U = 2.4 eV on Ni)", "starting_structure": "a calculated one from the Alexandria database"}, "ground_state": {"method": "r²SCAN+U", "program": "dft", "energy_above_hull_meV_per_atom": 85, "magnetic_order": "antiferromagnetic"}, "notes_on_the_results": {"notes": ["The gap of these bands, 0.38 eV, is well under HSE06's, 1.29, but HSE06 can overstate the gaps of such compounds, so either may be the nearer.", "The real crystal may be a metal, without these band edges.", "The magnetic cell is twice as large as the crystal's primitive cell. That folds the bands, so the next band can be the same one, brought from another wavevector.", "The remaining notes are on the crystal's structure and ground state.", "The crystal has moments on Ru, which has no U, and in our tests on such compounds the gap in r²SCAN+U was typically a third of HSE06's.", "The ground state leaves out spin–orbit coupling, which is strong on Ru, and can change or remove the moments, and with them the order and any gap."], "on_the_method": {"known_error": "We have no test on magnets or on bands as narrow as its electrons' and holes', whose masses depend strongly on the functional and the U, and whose real carriers often hop as small polarons."}}, "run_times": {"this_property": ["r²SCAN+U single point with band energies, 4 runs (18 atoms, 144 k-points, spin-polarised): from 38 s (bands at 72 k-points) to 94 s (bands at 320 k-points) on 16 vCPUs (AMD EPYC), summing to 4.9 min.", "BoltzTraP2, band interpolation and Boltzmann transport (18 atoms, 8 bands, 268 irreducible k-points): 4 s on 4 vCPUs (Intel Xeon).", "Together these used 78 vCPU-minutes."]}}